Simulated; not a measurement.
{"material": "amorphous SiO₂/largely crystalline HfO₂ with an oxide layer of 75% P and 25% Sr", "family": "dipole layers between amorphous silica and largely crystalline hafnia", "design": {"dopant": "Sr", "codopant": "P", "share": 75}, "added_cations_1e14_per_cm2": {"P": 5.44, "Sr": 1.81}, "method": "Learned potentials made this structure. NEP89 quenched the two films, and PET-MAD relaxed them, and then, with every mass set to 25 u, melted the middle of the stack at 5000 K, held it at 3200 K for 4.5 ps, cooled it to 1400 K in 9 ps and then to 100 K, and relaxed it. r²SCAN at 500 eV (PAW, Γ point, dipole correction) then relaxed it for up to 12 steps, towards 0.12 eV/Å. Atoms tagged 0 stayed where the potentials put them, and those tagged 2 moved as one body. The undoped stacks' and crystalline oxides' values were calculated beforehand in the DFT code, with the same PAW files. A threshold shift is the vacuum step of a blank, which is the same stack with a layer of HfO₂, less this stack's. In trials with P alone, no chain of bonds joined the silica to the hafnia in 3 of 16 cells. The shift of such a cell is that of two separate faces with the oxide between them, and not of a bonded gate stack.", "check_against_measurements": "This method missed its check: for six elements, differences between mean shifts were 0.32 V off, where 0.25 was allowed and predicting no change gives 0.44. That supports a large change's direction, and not its size. The other quantities are unchecked. No measured shift was compared for P. Measured with Sr alone, in other stacks: the most negative of five caps of unknown dose (Kirsch et al., Applied Physics Letters, 2008), whose shifts were 0.25 to 0.6 V in size (Sivasubramani et al., VLSI Symposium 2007).", "limits": "There is no silicon channel, gate metal or fixed charge, and the layer was put at the interface by hand. The potentials have no explicit long-range electrostatics. PET-MAD's energies favour large dipoles more than r²SCAN's do, so it probably exaggerates differences between layers. The slab's free faces can set its gap. The melt's height is fixed by an assumed volume for each oxide, which the added thickness mostly repeats.", "note": "This is one small glass. Its step scatters from glass to glass by 0.6 to 1.2 V, depending on the layer, so only the mean of many is a prediction. A state's shares are as the DFT code divides it among the atoms, and another division would give other shares.", "zero_of_the_shifts": "The blank only adds HfO₂ to HfO₂, which should shift nothing, yet its vacuum step lies 0.26 ± 0.05 V from that of the stack with no layer, for an unknown cause. So the zero of these shifts is unsure by about that much, and those from the blank were mostly more negative than the measured ones.", "threshold_shift_of_all_cells_V": {"mean": -0.526, "standard_error": 0.096, "cells": 126, "mean_from_the_stack_with_no_layer": -0.262}, "r2SCAN": {"vacuum_step_hafnia_less_silica_eV": -0.308, "slab_gap_eV": 4.405, "highest_filled_state_shares": {"Si": 0.0, "O": 0.94, "Hf": 0.05, "P": 0.0, "Sr": 0.0}, "lowest_empty_state_shares": {"Si": 0.25, "O": 0.72, "Hf": 0.01, "P": 0.01, "Sr": 0.01}, "threshold_shift_V": -1.297, "largest_force_left_eV_per_angstrom": 0.091, "dopants": {"P": {"effective_coordination_number": 3.91, "oxygen_bond_angstrom": 1.535, "share_of_its_oxygens_on_Si": 0.17, "share_of_its_oxygens_on_Hf": 0.67}, "Sr": {"effective_coordination_number": 4.86, "oxygen_bond_angstrom": 2.529, "share_of_its_oxygens_on_Si": 0.2, "share_of_its_oxygens_on_Hf": 0.4}}, "Si_O_Si_bridges": 45, "oxygens_on_one_Si": 6, "O_O_bonds": 0}, "structure_from_the_learned_potentials": {"cell_angstrom": [10.5, 10.5, 30.0], "elements": "Si Si O O Si O O Si O Si Si Si O O O O Si Si O O O O Si O O O O O Si O Si O O O O O Si O Si O Si O O O O O O O O O Si O Si Si Si Si O Si O O O O O Si Si O O O O O O Si O Hf O Hf O O O O O O O O O Hf O Hf Hf O O O O O O Hf Hf O Hf Hf O O O O O O Hf Hf O Hf Hf Hf O O Hf O Hf O O Hf O Hf O O Hf Hf O Hf O O O O O O Hf O O O O Hf O Hf O O O P O O P O O P Sr P O O O O O O O O O O O Sr P P O", "tags": "0110000100011010001011010101101001010110101110000001011100011110110101012221211111212112122112121111211222211121222122222222121122211122112211111111111111111111111111111", "positions_angstrom": [[4.136, 7.156, 6.28], [7.896, 0.664, 11.612], [7.874, 2.011, 10.699], [8.192, 3.64, 8.598], [0.783, 10.255, 5.932], [3.46, 0.611, 8.964], [5.888, 6.121, 8.498], [4.037, 6.446, 11.531], [10.328, 5.417, 7.877], [1.398, 2.364, 6.425], [1.23, 7.497, 5.851], [6.996, 6.876, 12.832], [8.545, 9.821, 10.972], [1.045, 3.868, 6.001], [2.777, 2.659, 10.244], [9.166, 0.664, 8.797], [3.33, 0.616, 7.356], [4.938, 7.411, 8.895], [5.352, 6.409, 12.528], [4.761, 0.127, 6.817], [2.014, 0.209, 13.606], [6.823, 7.83, 14.077], [5.347, 4.935, 7.476], [3.064, 0.021, 11.354], [4.253, 4.158, 8.386], [6.106, 2.66, 13.642], [7.31, 9.97, 7.033], [1.186, 6.452, 9.944], [9.065, 8.261, 10.838], [4.71, 5.647, 6.161], [8.659, 3.289, 10.09], [0.608, 2.029, 7.806], [0.932, 1.259, 5.296], [1.027, 0.619, 10.012], [3.703, 7.352, 7.839], [3.787, 5.006, 10.857], [5.804, 9.42, 7.101], [5.212, 2.879, 10.963], [9.218, 4.879, 12.465], [8.168, 1.87, 6.651], [10.489, 1.507, 9.175], [9.794, 10.191, 6.528], [8.668, 1.015, 12.989], [6.292, 0.609, 11.953], [2.557, 6.884, 12.138], [0.265, 6.257, 5.408], [1.03, 7.616, 7.48], [5.348, 8.243, 6.033], [2.071, 10.156, 6.95], [5.714, 8.797, 8.605], [7.937, 3.423, 7.025], [10.2, 2.808, 10.068], [8.584, 0.428, 7.275], [2.566, 1.041, 10.196], [4.055, 3.667, 10.021], [1.005, 6.792, 11.544], [6.418, 3.913, 6.848], [10.377, 4.962, 6.314], [2.784, 7.264, 5.423], [4.417, 7.509, 10.392], [0.01, 8.108, 11.642], [8.561, 4.597, 10.997], [9.681, 3.476, 13.118], [0.256, 6.779, 8.645], [5.441, 1.945, 12.295], [7.788, 7.448, 11.486], [2.973, 2.084, 6.727], [9.479, 7.661, 9.332], [0.846, 8.879, 5.081], [0.13, 5.662, 12.304], [8.918, 4.305, 6.07], [9.277, 2.171, 13.959], [3.552, 0.347, 24.855], [10.172, 7.345, 23.392], [6.038, 2.096, 23.092], [8.42, 5.769, 20.874], [6.036, 5.595, 23.099], [4.649, 5.332, 19.238], [4.732, 0.348, 21.256], [7.419, 7.455, 20.786], [2.229, 3.549, 20.527], [4.7, 3.754, 21.266], [0.787, 9.093, 23.099], [1.657, 5.874, 19.778], [0.784, 5.596, 23.105], [0.556, 4.024, 19.444], [4.652, 10.46, 17.465], [2.259, 2.096, 24.484], [1.22, 0.182, 15.465], [8.8, 3.844, 24.86], [8.761, 2.101, 22.896], [2.405, 9.062, 16.175], [9.946, 0.256, 21.321], [3.514, 2.102, 22.9], [4.837, 2.321, 19.016], [10.172, 3.845, 23.389], [3.519, 1.963, 20.704], [2.198, 0.418, 21.132], [0.737, 0.239, 19.753], [8.522, 2.099, 20.695], [6.037, 9.094, 23.096], [7.421, 5.209, 18.732], [10.286, 2.075, 19.617], [3.512, 9.093, 22.903], [3.55, 3.845, 24.858], [8.758, 5.594, 22.903], [2.258, 5.594, 24.488], [0.541, 7.529, 19.398], [7.487, 0.407, 20.788], [8.425, 9.202, 20.833], [2.258, 9.094, 24.487], [3.628, 9.203, 20.792], [8.801, 0.348, 24.85], [8.799, 7.345, 24.862], [7.507, 9.094, 24.484], [10.014, 7.317, 21.244], [10.175, 0.346, 23.383], [6.359, 3.844, 24.909], [3.509, 5.594, 22.902], [7.509, 2.096, 24.48], [3.549, 7.344, 24.857], [4.925, 0.346, 23.385], [6.362, 0.347, 24.91], [1.109, 3.844, 24.916], [3.416, 5.435, 20.713], [7.507, 5.594, 24.487], [10.386, 1.484, 14.842], [6.095, 1.4, 17.689], [1.112, 0.346, 24.91], [1.109, 7.347, 24.919], [6.359, 7.346, 24.912], [6.651, 0.821, 15.52], [9.794, 9.207, 19.274], [1.946, 8.892, 19.68], [4.921, 3.845, 23.384], [8.761, 9.091, 22.901], [9.924, 4.103, 21.143], [4.936, 8.77, 19.266], [0.787, 2.097, 23.096], [4.922, 7.343, 23.386], [7.389, 3.931, 21.036], [5.979, 3.918, 19.58], [4.128, 7.303, 21.29], [0.116, 8.867, 15.484], [8.127, 2.77, 14.985], [8.731, 5.321, 17.889], [0.719, 0.752, 17.478], [7.993, 5.614, 13.244], [6.661, 2.285, 15.079], [9.528, 4.041, 17.781], [6.908, 9.942, 18.092], [5.489, 9.242, 17.935], [8.034, 8.481, 16.015], [1.307, 7.944, 16.026], [0.834, 7.424, 17.392], [2.535, 1.243, 18.885], [1.584, 3.244, 17.766], [9.605, 5.992, 19.097], [2.642, 1.521, 16.246], [5.967, 2.995, 16.241], [4.021, 1.505, 12.98], [7.39, 2.355, 18.908], [5.636, 8.154, 16.891], [4.192, 9.468, 13.325], [8.582, 6.229, 16.726], [4.318, 7.711, 14.893], [3.341, 0.088, 12.886], [1.928, 1.792, 17.567], [1.849, 6.891, 15.121]]}, "structure_after_r2SCAN": {"cell_angstrom": [10.5, 10.5, 30.0], "elements": "Si Si O O Si O O Si O Si Si Si O O O O Si Si O O O O Si O O O O O Si O Si O O O O O Si O Si O Si O O O O O O O O O Si O Si Si Si Si O Si O O O O O Si Si O O O O O O Si O Hf O Hf O O O O O O O O O Hf O Hf Hf O O O O O O Hf Hf O Hf Hf O O O O O O Hf Hf O Hf Hf Hf O O Hf O Hf O O Hf O Hf O O Hf Hf O Hf O O O O O O Hf O O O O Hf O Hf O O O P O O P O O P Sr P O O O O O O O O O O O Sr P P O", "tags": "0110000100011010001011010101101001010110101110000001011100011110110101012221211111212112122112121111211222211121222122222222121122211122112211111111111111111111111111111", "positions_angstrom": [[4.136, 7.156, 6.28], [7.902, 0.69, 11.596], [7.899, 2.062, 10.715], [8.192, 3.64, 8.598], [0.783, 10.255, 5.932], [3.46, 0.611, 8.964], [5.888, 6.121, 8.498], [4.031, 6.451, 11.524], [10.328, 5.417, 7.877], [1.398, 2.364, 6.425], [1.23, 7.497, 5.851], [6.98, 6.926, 12.809], [8.564, 9.855, 10.961], [1.045, 3.868, 6.001], [2.767, 2.672, 10.225], [9.166, 0.664, 8.797], [3.33, 0.616, 7.356], [4.938, 7.411, 8.895], [5.351, 6.422, 12.501], [4.761, 0.127, 6.817], [2.036, 0.344, 13.575], [6.791, 7.912, 14.019], [5.347, 4.935, 7.476], [3.097, 0.06, 11.35], [4.253, 4.158, 8.386], [6.163, 2.783, 13.491], [7.31, 9.97, 7.033], [1.182, 6.457, 9.943], [9.077, 8.291, 10.82], [4.71, 5.647, 6.161], [8.684, 3.33, 10.088], [0.608, 2.029, 7.806], [0.932, 1.259, 5.296], [1.029, 0.621, 10.008], [3.703, 7.352, 7.839], [3.78, 5.011, 10.851], [5.804, 9.42, 7.101], [5.22, 2.887, 10.883], [9.193, 4.949, 12.418], [8.168, 1.87, 6.651], [10.488, 1.511, 9.177], [9.794, 10.191, 6.528], [8.638, 1.041, 12.993], [6.293, 0.623, 11.89], [2.557, 6.898, 12.124], [0.265, 6.257, 5.408], [1.03, 7.616, 7.48], [5.348, 8.243, 6.033], [2.071, 10.156, 6.95], [5.714, 8.797, 8.605], [7.937, 3.423, 7.025], [10.216, 2.826, 10.053], [8.584, 0.428, 7.275], [2.566, 1.054, 10.192], [4.043, 3.68, 10.004], [1.005, 6.83, 11.54], [6.418, 3.913, 6.848], [10.377, 4.962, 6.314], [2.784, 7.264, 5.423], [4.409, 7.511, 10.382], [0.028, 8.159, 11.61], [8.586, 4.683, 10.924], [9.639, 3.512, 12.996], [0.256, 6.779, 8.645], [5.472, 1.981, 12.222], [7.8, 7.487, 11.466], [2.973, 2.084, 6.727], [9.486, 7.674, 9.316], [0.846, 8.879, 5.081], [0.107, 5.728, 12.304], [8.918, 4.305, 6.07], [9.252, 2.251, 13.896], [3.423, 0.66, 24.729], [10.043, 7.657, 23.265], [5.909, 2.408, 22.965], [8.301, 6.066, 20.757], [5.907, 5.907, 22.972], [4.533, 5.623, 19.089], [4.603, 0.657, 21.113], [7.31, 7.753, 20.644], [2.116, 3.862, 20.391], [4.588, 4.064, 21.13], [0.658, 9.406, 22.973], [1.552, 6.188, 19.659], [0.656, 5.908, 22.978], [0.449, 4.341, 19.321], [4.543, 10.744, 17.325], [2.13, 2.408, 24.357], [1.236, 0.372, 15.431], [8.672, 4.156, 24.734], [8.632, 2.413, 22.769], [2.33, 9.198, 16.105], [9.824, 0.565, 21.188], [3.385, 2.415, 22.773], [4.731, 2.63, 18.868], [10.043, 4.158, 23.262], [3.399, 2.277, 20.591], [2.069, 0.732, 21.012], [0.619, 0.546, 19.633], [8.414, 2.393, 20.583], [5.908, 9.407, 22.97], [7.313, 5.49, 18.6], [10.172, 2.388, 19.497], [3.384, 9.406, 22.776], [3.421, 4.157, 24.731], [8.63, 5.907, 22.777], [2.129, 5.906, 24.362], [0.425, 7.832, 19.286], [7.373, 0.706, 20.665], [8.315, 9.501, 20.703], [2.129, 9.406, 24.36], [3.5, 9.512, 20.668], [8.672, 0.66, 24.724], [8.67, 7.658, 24.735], [7.378, 9.406, 24.358], [9.895, 7.635, 21.113], [10.046, 0.658, 23.256], [6.23, 4.156, 24.783], [3.38, 5.907, 22.775], [7.38, 2.408, 24.354], [3.42, 7.657, 24.73], [4.796, 0.658, 23.259], [6.233, 0.66, 24.783], [0.98, 4.156, 24.789], [3.311, 5.75, 20.578], [7.378, 5.906, 24.36], [10.396, 1.621, 14.759], [5.991, 1.682, 17.596], [0.983, 0.659, 24.783], [0.98, 7.66, 24.793], [6.23, 7.658, 24.786], [6.589, 0.982, 15.402], [9.683, 9.512, 19.135], [1.821, 9.198, 19.554], [4.792, 4.157, 23.258], [8.632, 9.404, 22.775], [9.815, 4.415, 21.011], [4.778, 9.056, 19.124], [0.658, 2.409, 22.97], [4.793, 7.655, 23.259], [7.272, 4.226, 20.915], [5.868, 4.217, 19.455], [4.005, 7.611, 21.157], [0.03, 9.118, 15.396], [8.122, 2.883, 14.919], [8.623, 5.632, 17.766], [0.64, 1.045, 17.38], [7.956, 5.645, 13.203], [6.645, 2.435, 14.963], [9.417, 4.357, 17.627], [6.778, 10.215, 18.005], [5.361, 9.525, 17.81], [7.921, 8.813, 15.909], [1.174, 8.139, 15.92], [0.696, 7.625, 17.279], [2.441, 1.565, 18.781], [1.478, 3.549, 17.636], [9.491, 6.286, 18.98], [2.582, 1.809, 16.164], [5.908, 3.207, 16.051], [4.082, 1.546, 12.96], [7.286, 2.638, 18.781], [5.53, 8.434, 16.774], [4.17, 9.505, 13.343], [8.457, 6.562, 16.624], [4.227, 7.709, 14.899], [3.364, 0.148, 12.882], [1.836, 2.1, 17.464], [1.67, 7.09, 14.986]]}, "run_times": ["melt and quench of 2 cells with the learned potential PET-MAD, 64 runs (169 atoms): 3,320 to 8,867 s each on 4 vCPUs (AMD EPYC).", "r²SCAN relaxation, 127 runs (169 atoms): 142 to 1,340 s each on 16 vCPUs (AMD EPYC, Intel Xeon).", "HSE06 single point, 4 runs (169 atoms): 420 to 1,516 s each on 16 vCPUs (AMD EPYC, Intel Xeon)."]}